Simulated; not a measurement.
{"formula": "V4W5Mo4", "space_group": "C2/m", "property": "relaxed structure and formation energy", "method": {"name": "r²SCAN", "program": "dft", "known_error": "On alloys and other crystals with few anions or none in our tests, it missed measured formation enthalpies by 0.05 eV per atom and volumes by 1.5% on average. Its competing phases and elements may have used any of our builds. Put on one zero, their energies agreed within 0.13 meV per atom in nine of ten, but about one magnetic run in fifty ended in another state."}, "notes": ["A learned potential took the relaxation's first steps, and DFT finished it. No distortion of lower symmetry was looked for, except any that an order of spins or orbitals brings, so the crystal may be unstable against one.", "The values with spin–orbit coupling rest on a further run, with no atom moved. All the others leave it out.", "The hull is built from a list of measured and predicted phases of these elements, in the same method. Most of those were relaxed by a learned potential and then loosely by DFT, which in a few left the potential's cell as it was.", "In our tests the cohesive energies of 22 transition metals missed by 0.4 eV per atom on average, and a compound carries its elements' errors in proportion.", "The states at the Fermi level are averaged over about 0.1 eV.", "A label such as V1 counts that element's sites, in the structure's order.", "The formation energy is relative to bcc V, bcc W and bcc Mo.", "Our list of phases has no other structure of this formula, so none was compared."], "structure": {"cell": {"a": 12.818, "b": 4.401, "c": 8.061, "beta": 120.91}, "sites": [["V", "4i", 0.0744, 0, 0.6881], ["V", "4i", 0.3856, 0, 0.4603], ["W", "2a", 0, 0, 0], ["W", "4i", 0.306, 0, 0.7658], ["W", "4i", 0.4615, 0, 0.1591], ["Mo", "4i", 0.1524, 0, 0.3873], ["Mo", "4i", 0.2321, 0, 0.0779]], "relaxed_in": "r²SCAN", "before_relaxation": {"source": "a calculated one from the Alexandria database", "space_group": "C2/m", "cell": {"a": 12.891, "b": 4.42, "c": 8.102, "beta": 120.8}, "sites": [["V", "4i", 0.0747, 0, 0.688], ["V", "4i", 0.3858, 0, 0.4603], ["W", "2a", 0, 0, 0], ["W", "4i", 0.3059, 0, 0.7659], ["W", "4i", 0.4617, 0, 0.1596], ["Mo", "4i", 0.1525, 0, 0.3875], ["Mo", "4i", 0.232, 0, 0.078]]}}, "values": {"formation_energy_eV_per_atom": -0.084, "energy_above_hull_meV_per_atom": 29, "cohesive_energy_eV_per_atom": 6.32, "band_gap_eV": 0.0, "states_at_fermi_level_per_eV_per_atom": 0.46, "unenhanced_sommerfeld_coefficient_mJ_per_K2_per_mol_of_atoms": 1.09, "density_g_per_cm3": 12.83, "volume_Å3_per_atom": 15.01, "magnetic_order": "none", "formation_energy_with_spin_orbit_eV_per_atom": -0.075, "band_gap_with_spin_orbit_eV": 0.0, "states_at_fermi_level_with_spin_orbit_per_eV_per_atom": 0.47, "dimensions_of_bonding": 3, "is_polar": false, "nearest_neighbours_Å": {"V–V": 2.63, "V–Mo": 2.65, "W–Mo": 2.65, "V–W": 2.66}, "neighbours": {"V1": "5 V (1 at 2.63, 2 at 2.68 and 2 at 3.08 Å), 5 Mo (2 at 2.65 to 2.73 and 3 at 3.06 to 3.12 Å) and 4 W (2 at 2.68, 1 at 2.70 and 1 at 3.11 Å)", "V2": "5 W (1 at 2.66 and 4 at 3.04 to 3.11 Å), 5 V (1 at 2.66, 2 at 2.68 and 2 at 3.08 Å) and 4 Mo (1 at 2.67, 2 at 2.68 and 1 at 2.73 Å)", "W1": "4 Mo (2 at 2.70 and 2 at 2.71 Å), 8 W (4 at 2.72 and 4 at 3.13 Å) and 2 V at 3.11 Å", "W2": "6 Mo (5 at 2.65 to 2.71 and 1 at 3.11 Å), 4 V (1 at 2.70, 2 at 3.10 and 1 at 3.11 Å) and 4 W (1 at 2.72, 1 at 2.75 and 2 at 3.13 Å)", "W3": "4 V (1 at 2.66, 2 at 2.68 and 1 at 3.04 Å), 5 Mo (1 at 2.67, 2 at 3.10 and 2 at 3.13 Å) and 5 W (3 at 2.72, 1 at 2.75 and 1 at 3.19 Å)", "Mo1": "5 V at 2.65 to 3.06 Å, 6 W (4 at 2.65 to 2.71 and 2 at 3.10 Å) and 3 Mo (2 at 3.12 and 1 at 3.14 Å)", "Mo2": "7 W (4 at 2.67 to 2.71 and 3 at 3.11 to 3.13 Å), 4 V (1 at 2.67, 1 at 2.73 and 2 at 3.12 Å) and 3 Mo (2 at 2.69 and 1 at 3.14 Å)"}, "lowest_mixture_of_other_formulas": [{"formula": "VWMo", "space_group": "I4mm", "share_of_atoms": 0.462, "formation_energy_eV_per_atom": -0.117, "structure_is_from": "OQMD"}, {"formula": "VW3", "space_group": "Fm-3m", "share_of_atoms": 0.308, "formation_energy_eV_per_atom": -0.092, "structure_is_from": "the Materials Project"}, {"formula": "VMo2", "space_group": "I4/mmm", "share_of_atoms": 0.231, "formation_energy_eV_per_atom": -0.131, "structure_is_from": "Alexandria"}], "energy_above_that_mixture_meV_per_atom": 29}, "notes_on_the_results": {"notes": ["No lower state came from starting with parallel or opposed spins."]}, "run_times": {"relaxation_and_ground_state": ["The learned potential PET-OMat, first guess at the structure, which DFT may not use (13 atoms): 11 s on 4 vCPUs (AMD EPYC).", "r²SCAN single point, 3 runs (13 atoms): from 15 s to 19 s (both of those: 192 k-points, light settings) on 4 vCPUs (AMD EPYC), summing to 52 s.", "r²SCAN single point, 9 runs: from 12 s (13 atoms, 192 k-points, spin-polarised, light settings) to 31 s (26 atoms, 96 k-points, spin-polarised, light settings) on 16 vCPUs (AMD EPYC), summing to 2.9 min.", "r²SCAN relaxation, 2 runs (13 atoms): 16 s (200 k-points, 7 steps) and 23 s (450 k-points, 4 steps) on 16 vCPUs (AMD EPYC).", "r²SCAN single point with band energies (13 atoms, 225 k-points, bands at 324 k-points): 35 s on 16 vCPUs (AMD EPYC).", "r²SCAN single point with density of states (13 atoms, 108 k-points, 864-point k-mesh for the density of states): 15 s on 16 vCPUs (AMD EPYC).", "r²SCAN+SOC single point with density of states (13 atoms, 108 k-points, 864-point k-mesh for the density of states): 63 s on 16 vCPUs (AMD EPYC).", "Together these used 91 vCPU-minutes."]}}